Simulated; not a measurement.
{"formula": "Y4Ru3Pt", "space_group": "P4/mmm", "property": "Mössbauer parameters", "of": {"nucleus": "99Ru"}, "method": {"name": "r²SCAN", "program": "dft", "known_error": "In our tests its isomer shifts missed 11 measured ones by 0.06 mm/s on average, of a range of 1.9."}, "notes": ["The parameters are for atoms at rest. Velocities are for the γ ray of 89.4 keV. The coupling is eQVzz, for the excited level's tabulated quadrupole moment Q of +231 mb (Stone, IAEA, INDC(NDS)-0833, 2021). A site's number counts its element's sites in the structure's order.", "The isomer shift is against Ru metal, from the density at the nucleus by a straight line that is fitted to the measured shifts of 11 sites. Four of those are complex ions, which we calculated in salts of our own choice. We haven't compared this nucleus's calculated couplings with measured ones.", "Spin–orbit coupling is left out, which can move the gradients at and beside Pt. In our tests it moved some heavy elements' by next to nothing, and Bi's in Bi₂Se₃ by over half."], "values": {"sites": {"Ru1": {"isomer_shift_mm_per_s": -0.18, "quadrupole_coupling_mm_per_s": 0.0, "Vzz_1e21_V_per_m2": -0.048, "asymmetry": 0, "Vzz_axis": "along c"}, "Ru2": {"isomer_shift_mm_per_s": -0.28, "quadrupole_coupling_mm_per_s": -0.29, "Vzz_1e21_V_per_m2": -3.69, "asymmetry": 0, "Vzz_axis": "along c"}, "Ru3": {"isomer_shift_mm_per_s": -0.19, "quadrupole_coupling_mm_per_s": 0.35, "Vzz_1e21_V_per_m2": 4.56, "asymmetry": 0, "Vzz_axis": "along c"}}, "mean_isomer_shift_mm_per_s": -0.22}, "structure": {"cell": {"a": 4.823, "c": 6.827}, "sites": [["Y", "4i", 0, 0.5, 0.2458], ["Ru", "1a", 0, 0, 0], ["Ru", "1b", 0, 0, 0.5], ["Ru", "1c", 0.5, 0.5, 0], ["Pt", "1d", 0.5, 0.5, 0.5]], "relaxed_in": "r²SCAN", "starting_structure": "a calculated one from the Alexandria database"}, "ground_state": {"method": "r²SCAN", "program": "dft", "energy_above_hull_meV_per_atom": 21, "magnetic_order": "none"}, "notes_on_the_results": {"notes": ["By Löwdin's projections, Ru1's d orbitals hold 7.56 electrons, and dxy + dx²−y² − (dxz + dyz)/2 − dz² is −0.01, with z along the axis of Vzz; Ru2's d orbitals hold 7.61 electrons, and dxy + dx²−y² − (dxz + dyz)/2 − dz² is 0.00, with z along the axis of Vzz; Ru3's d orbitals hold 7.59 electrons, and dxy + dx²−y² − (dxz + dyz)/2 − dz² is 0.00, with z along the axis of Vzz. These counts move charge from anions to cations, so they compare only between sites with like neighbours, and to about 0.03 electron. A positive imbalance makes Vzz more positive, but uneven p orbitals, which aren't counted, often outweigh it.", "The remaining notes are on the crystal's structure and ground state.", "Another structure of this formula, one built by analogy with a form of Ru₃PtGa₄, in space group Pmmm, lies 6 meV per atom below the crystal."]}, "run_times": {"this_property": ["r²SCAN single point with electric field gradients (8 atoms, 2,592 k-points): 14 s on 16 vCPUs (AMD EPYC).", "r²SCAN single point with electric field gradients (8 atoms, 1,210 k-points): 39 s on 4 vCPUs (Intel Xeon).", "r²SCAN single point (8 atoms, 500 k-points): 20 s on 4 vCPUs (AMD EPYC).", "Together these used 7.7 vCPU-minutes."]}}